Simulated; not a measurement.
{"formula": "N2BrCl", "space_group": "C2/c", "property": "band gap", "method": {"name": "HSE06, without phonons or spin–orbit coupling, but for the values that name the coupling", "program": "dft", "known_error": "In our tests on 150 semiconductors to which it gave 1 to 4 eV, HSE06 missed the measured gap by 0.3 eV on average, and was up to about 1 eV too narrow in ionic ones."}, "notes": ["HSE06's band edges were sought on its k-mesh, at points where the ground state's bands lie at or near their edges, and where its own levels pointed to a narrower gap. So a place that symmetry doesn't fix is usually taken from those bands, and is only rough.", "Coordinates of k are in the reciprocal axes of the conventional cell."], "structure": {"cell": {"a": 3.885, "b": 15.93, "c": 6.636, "beta": 95.38}, "sites": [["N", "8f", 0.1068, 0.0465, 0.8099], ["Br", "4c", 0.25, 0.25, 0], ["Cl", "4e", 0, 0.6539, 0.25]], "relaxed_in": "r²SCAN+rVV10", "starting_structure": "a calculated one from the Alexandria database"}, "values": {"band_gap_eV": 3.29, "gap_type": "indirect", "valence_top_at": "Γ", "conduction_bottom_at": "near k = (0.5, 0, −0.25)", "least_direct_gap_eV": 3.35, "least_direct_gap_at": "Γ", "band_gap_with_spin_orbit_eV": 3.27}, "ground_state": {"method": "r²SCAN+rVV10", "program": "dft", "energy_above_hull_meV_per_atom": 18, "band_gap_eV": 2.27, "magnetic_order": "none"}, "notes_on_the_results": {"notes": ["The gap with spin–orbit coupling is HSE06's, less the 0.02 eV that the coupling takes from the gap in r²SCAN on this structure."]}, "run_times": {"this_property": ["HSE06 single point with band energies (8 atoms, 48 k-points, bands at 1 k-point): 11 s on 16 vCPUs (Intel Xeon).", "r²SCAN single point, 2 runs (8 atoms): 4 s (48 k-points) and 8 s (200 k-points) on 4 vCPUs (AMD EPYC).", "r²SCAN single point with band energies, 2 runs (8 atoms, 48 k-points): 8 s (bands at 15 k-points) and 13 s (bands at 125 k-points) on 4 vCPUs (Intel Xeon).", "r²SCAN+SOC single point with band energies (8 atoms, 48 k-points, with a search for the band edges over many further k-points): 4 s on 16 vCPUs (AMD EPYC).", "Together these used 6.2 vCPU-minutes.", "Of these, the runs added for a study of the band edges with spin–orbit coupling (methods run: r²SCAN, r²SCAN+SOC) used 3.3 vCPU-minutes.", "A calculation may also rest on runs that weren't added for it."]}}